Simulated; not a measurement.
{"formula": "HgCrF5", "space_group": "C2/c", "property": "relaxed structure and formation energy", "method": {"name": "r²SCAN+U (U = 1 eV on Cr)", "program": "dft", "known_error": "On oxides and halides with a U in our tests, it missed measured formation enthalpies by 0.03 eV per atom and volumes by 1% on average. Its competing phases and elements may have used any of our builds. Put on one zero, their energies agreed within 0.13 meV per atom in nine of ten, but about one magnetic run in fifty ended in another state."}, "notes": ["A learned potential took the relaxation's first steps, and DFT finished it. No distortion of lower symmetry was looked for, except any that an order of spins or orbitals brings, so the crystal may be unstable against one.", "The values with spin–orbit coupling rest on a further run, with no atom moved and the spins started along c. All the others leave it out.", "The hull is built from a list of measured and predicted phases of these elements, in the same method. Most of those were relaxed by a learned potential and then loosely by DFT, which in a few left the potential's cell as it was.", "The energies of the metals with a U, and of O₂, F₂ and Cl₂, each have a shift that is fitted to measured formation enthalpies.", "In our tests on fluorides of Cr and Co, the method favoured the metal's higher valence by about 0.2 eV per metal atom, which bears on the energy above the hull.", "A label such as F1 counts that element's sites, in the structure's order.", "The formation energy is relative to solid Hg, Cr's fitted energy and F₂'s fitted energy.", "Our list of phases has no other structure of this formula, so none was compared.", "In our tests on five chlorides and bromides, the gap in r²SCAN with a U was up to 1.5 eV too narrow. We have tested no fluoride, whose gap may be several eV too narrow.", "r²SCAN+U can choose the wrong magnetic order, or give one to a crystal that really has none."], "structure": {"cell": {"a": 8.637, "b": 6.503, "c": 7.605, "beta": 113}, "sites": [["Hg", "4e", 0, 0.468, 0.25], ["Cr", "4a", 0, 0, 0], ["F", "4e", 0, 0.0547, 0.25], ["F", "8f", 0.0517, 0.2847, 0.9939], ["F", "8f", 0.2297, 0.0743, 0.6153]], "relaxed_in": "r²SCAN+U (U = 1 eV on Cr)", "before_relaxation": {"source": "a calculated one, made by putting other elements into a structure from the Materials Project or the Crystallography Open Database and relaxing it with the learned potential PET-OMat", "space_group": "C2/c", "cell": {"a": 9.077, "b": 6.742, "c": 7.777, "beta": 115.33}, "sites": [["Hg", "4e", 0, 0.4694, 0.25], ["Cr", "4a", 0, 0, 0], ["F", "4e", 0, 0.0499, 0.25], ["F", "8f", 0.0286, 0.2858, 0.9896], ["F", "8f", 0.2326, 0.0429, 0.6222]]}}, "values": {"formation_energy_eV_per_atom": -2.405, "energy_above_hull_meV_per_atom": 32, "band_gap_eV": 2.31, "gap_is_direct": false, "least_direct_gap_eV": 2.33, "density_g_per_cm3": 5.87, "volume_Å3_per_atom": 14.04, "magnetic_order": "antiferromagnetic", "kind_of_order_is_decided_in_this_method": true, "net_moment_μB_per_formula_unit": 0.0, "formation_energy_with_spin_orbit_eV_per_atom": -2.396, "band_gap_with_spin_orbit_eV": 2.3, "dimensions_of_bonding": 3, "is_polar": false, "nearest_neighbours_Å": {"Cr–F": 1.89, "Hg–F": 2.17}, "neighbours": {"Hg": "7 F at 2.17 to 2.69 Å", "Cr": "6 F (2 at 1.89, 2 at 1.91 and 2 at 1.93 Å) [CrF₆ octahedron, angles 86 to 94°]", "F1": "2 Cr at 1.93 Å (159° apart) and 1 Hg at 2.69 Å", "F2": "1 Cr at 1.91 Å and 2 Hg at 2.36 and 2.47 Å", "F3": "1 Cr at 1.89 Å and 1 Hg at 2.17 Å (Cr–F–Hg 158°)"}, "shortest_distances_of_other_pairs_Å": {"Hg–Cr": 3.59, "Cr–Cr": 3.8, "Hg–Hg": 3.83}, "lowest_mixture_of_other_formulas": [{"formula": "CrF3", "space_group": "R-3c", "share_of_atoms": 0.571, "formation_energy_eV_per_atom": -3.044, "structure_is_from": "the Materials Project"}, {"formula": "HgF2", "space_group": "Fm-3m", "share_of_atoms": 0.429, "formation_energy_eV_per_atom": -1.628, "structure_is_from": "the Materials Project"}], "energy_above_that_mixture_meV_per_atom": 32}, "notes_on_the_results": {"notes": ["Through its 7 F, Hg shares edges with 2 Hg and 2 Cr, and corners with 4 Cr. Through its 6 F, Cr shares edges with 2 Hg, and corners with 4 Hg and 2 Cr (Cr–F–Cr 159°).", "Occupations of the d shells' natural orbitals, out of 1 for each spin, with U = 1 eV on Cr: Cr, majority 0.97 × 3, 0.25, 0.22 and minority 0.20, 0.18, 0.09 × 2, 0.08.", "The band gap is indirect, from the zone-boundary point k = (0.5, 0.5, −0.5) to Γ. The least direct gap lies at Γ. Here k is in the reciprocal axes of the conventional cell."]}, "run_times": {"relaxation_and_ground_state": ["r²SCAN+U single point, 6 runs (14 atoms): from 6 s (64 k-points, spin-polarised, light settings) to 18 s (48 k-points, spin-polarised) on 4 vCPUs, summing to 68 s.", "r²SCAN+U single point, 6 runs (28 atoms, spin-polarised, light settings): from 4 s to 10 s (both of those: 24 k-points) on 16 vCPUs, summing to 33 s.", "r²SCAN+U relaxation, 3 runs (14 atoms, spin-polarised): from 8 s (196 k-points, 2 steps) to 43 s (196 k-points, 6 steps) on 16 vCPUs, summing to 60 s.", "r²SCAN+U single point with band energies, 2 runs (14 atoms, 196 k-points, spin-polarised): 29 s (bands at 49 k-points) and 38 s (bands at 184 k-points) on 16 vCPUs (Intel Xeon).", "r²SCAN+U single point with band energies (14 atoms, 36 k-points, bands at 14 k-points, spin-polarised): 24 s on 4 vCPUs (Intel Xeon).", "r²SCAN+U+SOC single point with band energies (14 atoms, 36 k-points, bands at 14 k-points): 12 s on 16 vCPUs (Intel Xeon).", "Together these used 52 vCPU-minutes."]}}